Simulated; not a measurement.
{"formula": "La3Y2Mg", "space_group": "P4/mmm", "property": "magnetic ground state among collinear orders", "method": {"name": "r²SCAN", "program": "dft", "known_error": "On metals with no moment on V to Ni or in an f shell in our tests, it told rightly whether a magnet has a net moment or is an antiferromagnet in 4 of 7, gave moments to 7 of 18 that have no magnetic order, and made weak magnets' moments several times too large. Its competing phases and elements may have used any of our builds. Put on one zero, their energies agreed within 0.13 meV per atom in nine of ten, but about one magnetic run in fifty ended in another state."}, "notes": ["The moments are spins alone, and a site's is that within a sphere whose radius is about 0.4 of its atom's shortest bond.", "A label such as La1 counts that element's sites, in the structure's order.", "The polarisation is averaged over about 0.1 eV.", "r²SCAN can give a metal moments that are too large, or that the real one lacks, and can choose the wrong order."], "caution": "Some of these results are doubtful; see the notes after them.", "values": {"magnetic_order": "ferromagnetic", "kind_of_order_is_decided_in_this_method": true, "net_moment_μB_per_formula_unit": 0.95, "magnetisation_T": 0.053, "site_moments_μB": {"La1": -0.09, "La2": [0.26, 0.02], "Y": [0.45, -0.05], "Mg": -0.07}, "spin_polarisation_at_fermi_level_percent": 18, "list_of_orders": [{"order": "parallel spins", "energy_meV_per_magnetic_atom": -23}, {"order": "spins opposed in all of the La1–Y pairs at 3.65 Å and none of the La2–La2 pairs at 4.14 Å (0.1 μB on Y)", "energy_meV_per_magnetic_atom": 0}, {"order": "spins opposed in all of the La2–La2 pairs at 4.14 Å (0.1 μB on Y)", "energy_meV_per_magnetic_atom": 23}]}, "structure": {"cell": {"a": 3.849, "c": 14.043}, "sites": [["La", "1a", 0, 0, 0], ["La", "2g", 0, 0, 0.3525], ["Y", "2h", 0.5, 0.5, 0.1738], ["Mg", "1d", 0.5, 0.5, 0.5]], "relaxed_in": "r²SCAN", "starting_structure": "a calculated one from the Alexandria database"}, "ground_state": {"method": "r²SCAN", "program": "dft", "energy_above_hull_meV_per_atom": 38}, "notes_on_the_results": {"notes": ["By their coarse meshes of k-points, the list's energies can be several meV off.", "This is the lowest state found from 14 collinear starts. The list's distances and energies, per magnetic atom, are from rougher runs with fewer k-points, on the structure relaxed from parallel spins. With the two compared states relaxed and with the full k-points, the best other state lies 26 meV per magnetic atom higher. The list leaves out the state without moments, which lies at +35. The atoms that count as magnetic here are 1/3 of the La and half of the Y.", "In its magnetic order, a distortion shifts atoms by up to 0.04 Å, which is averaged out in the structure that is given."]}}